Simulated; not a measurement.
{"formula": "Ag2BiCl5", "space_group": "C2/c", "property": "band gap", "method": {"name": "HSE06, without phonons or spin–orbit coupling, but for the values that name the coupling", "program": "dft", "known_error": "In our tests on 56 compounds of Tl, Pb or Bi, HSE06 without spin–orbit coupling missed the measured gap by 0.5 eV on average, and was usually too wide."}, "notes": ["HSE06's band edges were sought on its k-mesh, at points where the ground state's bands lie at or near their edges, and where its own levels pointed to a narrower gap. So a place that symmetry doesn't fix is usually taken from those bands, and is only rough.", "The change that spin–orbit coupling makes to the gap is from HSE06 made self-consistent with it.", "In our tests on 16 gaps under 4 eV, HSE06 with the coupling was 0.2 eV narrower than measured on average, and it can be 1 eV narrower in an ionic crystal.", "Coordinates of k are in the reciprocal axes of the conventional cell."], "values": {"band_gap_eV": 3.21, "gap_type": "indirect", "valence_top_at": "zone-boundary point k = (1, 0, 0)", "conduction_bottom_at": "zone-boundary point k = (0.5, 0.5, 0)", "least_direct_gap_eV": 3.35, "least_direct_gap_at": "near k = (0.13, 0.51, −0.04)", "band_gap_with_spin_orbit_eV": 2.47, "least_direct_gap_with_spin_orbit_eV": 2.59}, "structure": {"cell": {"a": 12.66, "b": 7.077, "c": 9.706, "beta": 108.8}, "sites": [["Ag", "8f", 0.1231, 0.4771, 0.1912], ["Bi", "4a", 0, 0, 0], ["Cl", "4e", 0, 0.8116, 0.25], ["Cl", "8f", 0.0921, 0.3266, 0.4436], ["Cl", "8f", 0.2017, 0.1482, 0.1389]], "relaxed_in": "r²SCAN+rVV10", "starting_structure": "a calculated one from the Alexandria database"}, "ground_state": {"method": "r²SCAN+rVV10", "program": "dft", "energy_above_hull_meV_per_atom": 24, "band_gap_eV": 2.4, "band_gap_with_spin_orbit_eV": 1.68, "magnetic_order": "none"}, "run_times": {"this_property": ["HSE06 single point with band energies, 2 runs (16 atoms): 20 s (30 k-points, bands at 5 k-points) and 31 s (15 k-points, bands at 3 k-points) on 16 vCPUs.", "HSE06+SOC single point with band energies (16 atoms, 15 k-points, bands at 3 k-points): 2.4 min on 32 vCPUs (Intel Xeon).", "Together these used 91 vCPU-minutes."]}}